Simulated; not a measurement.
{"formula": "BaAuZn2Al", "space_group": "Imm2", "property": "electric field gradients and quadrupole couplings", "method": {"name": "r²SCAN", "program": "dft", "known_error": "These runs use's own PAW data, which differ from the ground state's."}, "notes": ["The gradients are for atoms at rest. Vzz is the tensor's principal value of largest size. A coupling is the size of eQVzz/h, for the isotope's tabulated quadrupole moment Q (Stone, IAEA, INDC(NDS)-0833, 2021). A site's number counts its element's sites in the structure's order.", "Spin–orbit coupling is left out, which can move the gradients at and beside Au. In our tests it moved some heavy elements' by next to nothing, and Bi's in Bi₂Se₃ by over half."], "caution": "Some of these results are doubtful; see the notes after them.", "values": {"sites": {"Ba": {"Vzz_1e21_V_per_m2": -2.6, "asymmetry": 0.41, "isotope": "137Ba", "quadrupole_coupling_size_MHz": 14.9, "highest_NQR_line_MHz": 7.64}, "Au": {"Vzz_1e21_V_per_m2": 14.7, "asymmetry": 0.3, "Vzz_axis": "along b", "isotope": "197Au", "quadrupole_coupling_size_MHz": 194, "highest_NQR_line_MHz": 98.7}, "Zn1": {"Vzz_1e21_V_per_m2": -2.24, "asymmetry": 0.59, "isotope": "67Zn", "quadrupole_coupling_size_MHz": 6.6, "highest_NQR_line_MHz": 1.87}, "Zn2": {"Vzz_1e21_V_per_m2": 3.21, "asymmetry": 0.09, "isotope": "67Zn", "quadrupole_coupling_size_MHz": 9.46, "highest_NQR_line_MHz": 2.83}, "Al": {"Vzz_1e21_V_per_m2": -0.99, "asymmetry": 0.15, "isotope": "27Al", "quadrupole_coupling_size_MHz": 3.51, "highest_NQR_line_MHz": 1.05}}}, "structure": {"cell": {"a": 4.474, "b": 4.524, "c": 11.099}, "sites": [["Ba", "2a", 0, 0, 0], ["Au", "2a", 0, 0, 0.3729], ["Zn", "2a", 0, 0, 0.6265], ["Zn", "2b", 0, 0.5, 0.2441], ["Al", "2b", 0, 0.5, 0.7505]], "relaxed_in": "r²SCAN", "starting_structure": "a calculated one from the Alexandria database"}, "ground_state": {"method": "r²SCAN", "program": "dft", "energy_above_hull_meV_per_atom": 77, "magnetic_order": "none"}, "notes_on_the_results": {"notes": ["By Löwdin's projections in the DFT code, Au's d orbitals hold 9.68 electrons, and dxy + dx²−y² − (dxz + dyz)/2 − dz² is −0.02, with z along the axis of Vzz. These counts move charge from anions to cations, so they compare only between sites with like neighbours, and to about 0.03 electron. A positive imbalance makes Vzz more positive, but uneven p orbitals, which aren't counted, often outweigh it.", "The gradient at Au is less sure than the known error says. Those of linear gold(I) were 11 to 38% too small, and those of square-planar gold(III) up to 1.9 mm/s off, most of all where the measured one is near zero.", "At Ba, Zn1, Zn2 and Al, a coarser mesh of k-points may change the gradient by up to a quarter, or by 0.04 × 10²¹ V/m² where it is small."]}, "run_times": {"this_property": ["r²SCAN single point with electric field gradients (5 atoms, 3,600 k-points): 83 s on 4 vCPUs (Intel Xeon).", "r²SCAN single point with electric field gradients on a coarser k-mesh as a check (5 atoms, 1,600 k-points): 39 s on 4 vCPUs (Intel Xeon).", "r²SCAN single point (5 atoms, 864 k-points): 71 s on 4 vCPUs (Intel Xeon).", "Together these used 13 vCPU-minutes."]}}